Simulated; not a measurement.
{"material": "amorphous Si₀.₆Tb₀.₄O₁.₈ on monolayer WS₂", "family": "amorphous insulators on monolayer channels", "design": {"channel": "WS2", "host": "Si", "guest": "Tb", "share": 0.4, "nitrogen": 0}, "what": "one periodic stack of amorphous Si₀.₆Tb₀.₄O₁.₈ and monolayer WS₂, with two interfaces", "formula": "Tb16W12H8O76S24Si24", "method": "A stack is periodic, with one perfect trigonal prismatic sheet of 12 formula units between the two faces of a film of the insulator. The film was melted and quenched alone by the learned potential PET-MAD, with every mass set to 25 u, and four hydrogens on each face, which extra anions balance (two H₂O in an oxide). Restraints kept it within 21 Å, the anions apart, and each hydrogen on an anion near its face. That potential, with D3's dispersion, laid the sheet on the film and set the stack's height. Then r²SCAN+rVV10 relaxed its atoms for up to about eight steps at Γ, and r²SCAN at one other k-point lined up the sheet and the film's middle by the potentials at their atoms. The insulator's edges are medians over 6 cells of the glass alone, which PET-MAD quenched and r²SCAN relaxed. They are from PBE0 with 1/ε∞ of exact exchange, in one snapshot of PET-MAD's zero-point and 300 K vibrations. The sheet is cut from the 2H crystal, as r²SCAN+rVV10 relaxes that. Its edges are the free sheet's in HSE06, each moved as spin–orbit coupling moves r²SCAN's. The code is our DFT code, but for the crystal, the spin–orbit shifts and the glass's ε∞, which are VASP's.", "check_against_measurements": {"summary": "This method failed its check, against 20 barriers for holes by photoemission on MoS₂ and WS₂ of one or more layers. A change of insulator was 1.31 eV off (root mean square), where 0.5 was allowed and predicting no change gives 1.28. The values were 1.0 eV off, and the worst, one each of TiO₂ and ZnO, 2.5 eV. Three changes of channel on silica were 0.95 eV off, against 0.57. Six conduction edges by internal photoemission were from 0.4 eV too low to 1.4 eV too high. These figures are from before hydrogen was tethered to the anions in the melt. The channel's gap, which the barrier for electrons subtracts, is unchecked, as are the density, the permittivity and the bonds.", "properties": {}}, "known_limit": "Where our DFT code holds a lanthanide's 4f shell in the core, it uses pslibrary's PAW files with an added f projector. That projector was set by agreement with VASP, so a repeat in VASP isn't wholly independent.", "caveats": ["The barriers rest on the dipoles of the film's faces, which the potential and the assumed amount of hydrogen set, and the standard errors leave that out. The potential feels no long-range field, and nothing keeps a film unpolarised. So a stack's barriers are for the film's middle, between faces whose own can differ by 2 eV. An insulator that is grown on a sheet may meet it quite differently, and its screening of the sheet's gap isn't included.", "A stack has a gap if r²SCAN gives it over 0.3 eV at its one k-point. The others are averaged in, and the mean is unsound if they are the majority.", "The learned potential treated Tb as Y. DFT has Tb with its 4f shell in the core, so the edges leave out any 4f levels.", "By our own rule, a cell is partly crystallised if its cations' strongest Bragg peak is over half a perfect crystal's. Glassy ones have 0.15 to 0.4 of it, and some lie between.", "The hybrid's gaps of these glasses can miss those of real films by about 2 eV either way. Silica's is 9.9 eV against a measured 8.9 (Afanas'ev and Stesmans, 2000).", "The quick quench leaves defects in some films, such as molecules of water, or silicon with under four anions."], "against_photoemission": "This very pair wasn't compared. In the check's SiO₂ on monolayer WS₂, the barrier for holes is 0.97 eV above one group's measured value. In the check's SiO₂ on multilayer WS₂, the insulator's conduction edge over the channel's valence edge is 0.59 eV above one group's measured value, and the barrier for holes is 0.85 eV above one group's measured value. This design may miss by another amount.", "this_stack": {"electron_barrier_ev": 2.187, "hole_barrier_ev": 3.104, "r2scan_gap_at_one_k_point_ev": 2.374}, "mean_of_all_stacks": {"electron_barrier_ev": 2.504, "hole_barrier_ev": 2.789, "percent_with_a_gap": 100.0}, "partly_crystallised": false, "strongest_bragg_peak_of_the_cations": 0.181, "closest_pair_across_without_hydrogen": {"atoms": "S–O", "angstrom": 2.78}, "hydrogens_on_no_anion": 0, "oxygens_with_two_or_more_hydrogens": 0, "silicons_with_under_four_anions": 0, "quench_ps": 14.7, "structure_from_learned_potential": {"lattice_angstrom": [[10.97, 0.0, 0.0], [-5.485, 9.5, 0.0], [0.0, 0.0, 25.123]], "sites_fractional": [["W", 0.167, 0.642, 0.0608], ["S", 0.8329, 0.3067, 0.9975], ["S", 0.8356, 0.3077, 0.1211], ["W", 0.3338, 0.9745, 0.0606], ["S", 0.0003, 0.6418, 0.9985], ["S", 0.9988, 0.6389, 0.1231], ["W", 0.166, 0.1402, 0.0603], ["S", 0.8334, 0.8063, 0.0002], ["S", 0.8325, 0.8056, 0.1242], ["W", 0.3332, 0.4746, 0.0601], ["S", 0.994, 0.1333, 0.9997], ["S", 1.0, 0.1419, 0.1227], ["W", 0.4996, 0.8073, 0.0611], ["S", 0.1671, 0.4763, 0.9985], ["S", 0.1656, 0.4731, 0.1222], ["W", 0.5002, 0.3074, 0.06], ["S", 0.1661, 0.9733, 0.9989], ["S", 0.1678, 0.9763, 0.1229], ["W", 0.6663, 0.6398, 0.0612], ["S", 0.3333, 0.3077, 0.9979], ["S", 0.333, 0.3078, 0.1218], ["W", 0.8306, 0.9711, 0.0623], ["S", 0.5009, 0.6413, 0.9985], ["S", 0.4989, 0.6393, 0.123], ["W", 0.6665, 0.1406, 0.0604], ["S", 0.3341, 0.8078, 0.9986], ["S", 0.3333, 0.8085, 0.1231], ["W", 0.8335, 0.4738, 0.0601], ["S", 0.5001, 0.1407, 0.9979], ["S", 0.5006, 0.1423, 0.1222], ["W", 0.0001, 0.8069, 0.0616], ["S", 0.6669, 0.4748, 0.998], ["S", 0.6668, 0.4725, 0.1223], ["W", 0.9999, 0.3069, 0.0595], ["S", 0.6669, 0.9732, 0.9991], ["S", 0.6653, 0.9753, 0.1237], ["O", 0.7032, 0.6195, 0.8447], ["O", 0.0292, 0.1054, 0.489], ["O", 0.1456, 0.3772, 0.4662], ["O", 0.3011, 0.246, 0.4711], ["O", 0.3954, 0.4924, 0.3078], ["Si", 0.3149, 0.4143, 0.5905], ["Tb", 0.9555, 0.0065, 0.4094], ["O", 0.4758, 0.1169, 0.7555], ["O", 0.5302, 0.2651, 0.6729], ["O", 0.5499, 0.9265, 0.4448], ["O", 0.8515, 0.1243, 0.5862], ["O", 0.3007, 0.364, 0.6538], ["O", 0.7349, 0.5022, 0.5696], ["Si", 0.0433, 0.2864, 0.7553], ["O", 0.1635, 0.691, 0.6336], ["Tb", 0.9427, 0.3928, 0.4641], ["O", 0.3954, 0.4596, 0.7749], ["Si", 0.7378, 0.2383, 0.2688], ["Tb", 0.7226, 0.275, 0.7168], ["Si", 0.6276, 0.9214, 0.6855], ["O", 0.8392, 0.4242, 0.6542], ["O", 0.3247, 0.8444, 0.3884], ["O", 0.8863, 0.3578, 0.2964], ["O", 0.8059, 0.3622, 0.3959], ["O", 0.1485, 0.9057, 0.786], ["Tb", 0.2877, 0.6306, 0.673], ["O", 0.5991, 0.9492, 0.7467], ["O", 0.6182, 0.6247, 0.5086], ["Tb", 0.4798, 0.3147, 0.315], ["O", 0.018, 0.6401, 0.471], ["O", 0.787, 0.8844, 0.8926], ["Si", 0.4518, 0.3112, 0.4395], ["O", 0.4256, 0.6704, 0.3968], ["Si", 0.8128, 0.4148, 0.5912], ["O", 0.1188, 0.2758, 0.9082], ["O", 0.2899, 0.1816, 0.7182], ["Si", 0.7694, 0.5317, 0.8148], ["O", 0.7737, 0.9164, 0.6837], ["Si", 0.7428, 0.7637, 0.4824], ["O", 0.0608, 0.2124, 0.7016], ["O", 0.4665, 0.4359, 0.5749], ["Si", 0.8098, 0.021, 0.3001], ["O", 0.0666, 0.4711, 0.3811], ["O", 0.3148, 0.7169, 0.4836], ["O", 0.9516, 0.8169, 0.7113], ["O", 0.8901, 0.2654, 0.759], ["O", 0.6805, 0.4325, 0.7656], ["O", 0.4477, 0.9038, 0.8359], ["O", 0.4979, 0.7874, 0.6602], ["Si", 0.8112, 0.7911, 0.674], ["O", 0.7064, 0.2941, 0.2145], ["O", 0.9493, 0.4556, 0.5526], ["Tb", 0.1709, 0.6452, 0.5477], ["O", 0.9246, 0.6516, 0.7946], ["Tb", 0.1141, 0.8577, 0.6368], ["O", 0.6958, 0.2508, 0.5781], ["Tb", 0.2507, 0.4392, 0.381], ["O", 0.1856, 0.0761, 0.8782], ["Si", 0.6011, 0.4819, 0.5359], ["O", 0.3743, 0.6982, 0.764], ["O", 0.1213, 0.8277, 0.5477], ["O", 0.9509, 0.6073, 0.3394], ["Tb", 0.9529, 0.0132, 0.5696], ["Si", 0.5076, 0.8403, 0.7939], ["Tb", 0.982, 0.0701, 0.8701], ["O", 0.4762, 0.2023, 0.4047], ["O", 0.7161, 0.8524, 0.2989], ["O", 0.6774, 0.6433, 0.6869], ["Si", 0.187, 0.199, 0.6756], ["Si", 0.3053, 0.5376, 0.7887], ["Si", 0.0292, 0.7853, 0.4928], ["O", 0.6028, 0.7755, 0.8151], ["O", 0.2789, 0.5177, 0.8506], ["O", 0.0607, 0.9526, 0.3432], ["Si", 0.1148, 0.1075, 0.3146], ["O", 0.7652, 0.1559, 0.4708], ["Si", 0.9269, 0.4527, 0.3499], ["Tb", 0.1138, 0.7982, 0.3745], ["O", 0.7726, 0.4237, 0.8588], ["Tb", 0.3487, 0.0276, 0.8255], ["Tb", 0.5242, 0.4427, 0.7103], ["O", 0.975, 0.0825, 0.2814], ["O", 0.4505, 0.424, 0.3984], ["O", 0.7442, 0.9079, 0.503], ["O", 0.1901, 0.2853, 0.5575], ["O", 0.3209, 0.9839, 0.6679], ["O", 0.1651, 0.4602, 0.7482], ["O", 0.6106, 0.2, 0.3112], ["O", 0.6561, 0.0705, 0.6563], ["Si", 0.9862, 0.8138, 0.775], ["O", 0.6728, 0.5278, 0.3229], ["O", 0.5115, 0.345, 0.2286], ["Si", 0.7011, 0.1115, 0.5926], ["O", 0.8044, 0.066, 0.363], ["Si", 0.6625, 0.9985, 0.4935], ["O", 0.5696, 0.3736, 0.4874], ["O", 0.2626, 0.1711, 0.2866], ["Tb", 0.6368, 0.1369, 0.3911], ["O", 0.8867, 0.8186, 0.617], ["O", 0.1272, 0.0789, 0.6312], ["Si", 0.3933, 0.7806, 0.4284], ["Si", 0.1699, 0.2573, 0.493], ["Si", 0.7388, 0.783, 0.8423], ["O", 0.7505, 0.0978, 0.2603], ["O", 0.4546, 0.2496, 0.8592], ["O", 0.8885, 0.8706, 0.8058], ["O", 0.1227, 0.2035, 0.3677], ["O", 0.0792, 0.8946, 0.4439], ["O", 0.5911, 0.9924, 0.5507], ["Tb", 0.6046, 0.6723, 0.3484], ["Si", 0.4021, 0.1246, 0.7007], ["O", 0.0923, 0.2237, 0.8046], ["O", 0.7582, 0.7765, 0.4192], ["Tb", 0.3045, 0.3314, 0.8564], ["O", 0.8863, 0.7891, 0.5115], ["O", 0.2899, 0.5459, 0.5919], ["H", 0.3767, 0.4903, 0.2704], ["H", 0.7735, 0.5597, 0.3222], ["H", 0.4251, 0.2736, 0.213], ["H", 0.6243, 0.3166, 0.2177], ["H", 0.2031, 0.0666, 0.9156], ["H", 0.5566, 0.3009, 0.859], ["H", 0.1098, 0.3588, 0.9064], ["H", 0.8083, 0.4602, 0.8938]]}, "structure_after_r2scan": {"lattice_angstrom": [[10.97, 0.0, 0.0], [-5.485, 9.5, 0.0], [0.0, 0.0, 25.123]], "sites_fractional": [["W", 0.1705, 0.6132, 0.0624], ["S", 0.8371, 0.2778, 0.9981], ["S", 0.8399, 0.2785, 0.1229], ["W", 0.338, 0.9457, 0.0617], ["S", 0.0044, 0.6124, 0.9992], ["S", 0.0017, 0.6104, 0.1245], ["W", 0.1697, 0.111, 0.0606], ["S", 0.8372, 0.7774, 0.9994], ["S", 0.8359, 0.7769, 0.1246], ["W", 0.3373, 0.4462, 0.0613], ["S", 0.9992, 0.1061, 0.999], ["S", 0.0039, 0.1117, 0.1234], ["W", 0.5034, 0.7786, 0.0619], ["S", 0.1717, 0.4499, 0.0001], ["S", 0.1698, 0.4441, 0.124], ["W", 0.504, 0.2786, 0.0608], ["S", 0.1706, 0.943, 0.9993], ["S", 0.1705, 0.9461, 0.1239], ["W", 0.6703, 0.6115, 0.0612], ["S", 0.3373, 0.2799, 0.9983], ["S", 0.336, 0.2777, 0.1227], ["W", 0.8352, 0.9428, 0.062], ["S", 0.5041, 0.613, 0.9987], ["S", 0.5038, 0.6113, 0.1241], ["W", 0.6709, 0.1121, 0.0615], ["S", 0.337, 0.7785, 0.9995], ["S", 0.3377, 0.7797, 0.1247], ["W", 0.8373, 0.4445, 0.061], ["S", 0.504, 0.1112, 0.9986], ["S", 0.5046, 0.1132, 0.1239], ["W", 0.0028, 0.7776, 0.062], ["S", 0.6708, 0.4454, 0.9983], ["S", 0.6708, 0.4454, 0.1228], ["W", 0.0043, 0.2781, 0.0603], ["S", 0.6694, 0.9445, 0.9995], ["S", 0.67, 0.9455, 0.1245], ["O", 0.7014, 0.6246, 0.8439], ["O", 0.0294, 0.1162, 0.4877], ["O", 0.1461, 0.3898, 0.467], ["O", 0.3017, 0.2593, 0.4699], ["O", 0.3945, 0.4996, 0.3071], ["Si", 0.3142, 0.4216, 0.5905], ["Tb", 0.9523, 0.0132, 0.4089], ["O", 0.4725, 0.1247, 0.7559], ["O", 0.5259, 0.2724, 0.6733], ["O", 0.5521, 0.9336, 0.4447], ["O", 0.8506, 0.1351, 0.5865], ["O", 0.297, 0.3726, 0.654], ["O", 0.7344, 0.5111, 0.5705], ["Si", 0.0416, 0.2946, 0.7559], ["O", 0.1621, 0.697, 0.6329], ["Tb", 0.9398, 0.4009, 0.4637], ["O", 0.3921, 0.4686, 0.7759], ["Si", 0.7368, 0.2455, 0.2677], ["Tb", 0.7185, 0.2801, 0.7177], ["Si", 0.6255, 0.9294, 0.6856], ["O", 0.8365, 0.4308, 0.655], ["O", 0.3353, 0.8648, 0.3862], ["O", 0.8846, 0.3654, 0.2956], ["O", 0.8033, 0.3697, 0.3949], ["O", 0.1468, 0.9155, 0.7854], ["Tb", 0.2848, 0.6342, 0.6731], ["O", 0.5995, 0.9577, 0.7471], ["O", 0.6174, 0.6345, 0.5102], ["Tb", 0.4802, 0.3232, 0.3149], ["O", 0.0141, 0.6458, 0.4713], ["O", 0.7858, 0.8852, 0.8941], ["Si", 0.4537, 0.3233, 0.4393], ["O", 0.4239, 0.6804, 0.3953], ["Si", 0.8107, 0.4222, 0.5918], ["O", 0.1111, 0.284, 0.9084], ["O", 0.2866, 0.1899, 0.7189], ["Si", 0.7699, 0.5396, 0.814], ["O", 0.7725, 0.9261, 0.683], ["Si", 0.7414, 0.772, 0.483], ["O", 0.0581, 0.2211, 0.7019], ["O", 0.466, 0.4428, 0.5758], ["Si", 0.8099, 0.0301, 0.2995], ["O", 0.0644, 0.4774, 0.3803], ["O", 0.3105, 0.7285, 0.4807], ["O", 0.9503, 0.8275, 0.7107], ["O", 0.8883, 0.273, 0.7604], ["O", 0.6781, 0.4392, 0.7656], ["O", 0.4505, 0.9143, 0.8365], ["O", 0.4956, 0.7946, 0.6608], ["Si", 0.81, 0.8008, 0.6735], ["O", 0.7066, 0.3014, 0.2132], ["O", 0.9465, 0.4622, 0.5533], ["Tb", 0.1692, 0.6507, 0.5467], ["O", 0.9234, 0.6602, 0.7929], ["Tb", 0.112, 0.864, 0.6361], ["O", 0.6924, 0.2586, 0.5786], ["Tb", 0.2511, 0.4489, 0.381], ["O", 0.1798, 0.0827, 0.8787], ["Si", 0.6008, 0.491, 0.5367], ["O", 0.3726, 0.7074, 0.7648], ["O", 0.1207, 0.8358, 0.5471], ["O", 0.952, 0.6162, 0.3386], ["Tb", 0.9534, 0.0235, 0.5691], ["Si", 0.5078, 0.8487, 0.7943], ["Tb", 0.9762, 0.0774, 0.8705], ["O", 0.4761, 0.2133, 0.4045], ["O", 0.7189, 0.8614, 0.2984], ["O", 0.6771, 0.6529, 0.6871], ["Si", 0.1843, 0.2076, 0.676], ["Si", 0.3022, 0.5471, 0.7896], ["Si", 0.0285, 0.7929, 0.4922], ["O", 0.6017, 0.7826, 0.8156], ["O", 0.2735, 0.5262, 0.8513], ["O", 0.0589, 0.9609, 0.3424], ["Si", 0.1149, 0.1167, 0.3143], ["O", 0.7649, 0.1642, 0.4707], ["Si", 0.925, 0.4604, 0.3492], ["Tb", 0.1184, 0.8099, 0.3727], ["O", 0.7764, 0.4325, 0.8576], ["Tb", 0.3465, 0.0347, 0.8267], ["Tb", 0.5214, 0.4513, 0.7108], ["O", 0.9757, 0.094, 0.2814], ["O", 0.4555, 0.4382, 0.3985], ["O", 0.7452, 0.9173, 0.5036], ["O", 0.1896, 0.2924, 0.5573], ["O", 0.3187, 0.9911, 0.6683], ["O", 0.1627, 0.4684, 0.7489], ["O", 0.6092, 0.2073, 0.3099], ["O", 0.6533, 0.0779, 0.6563], ["Si", 0.9842, 0.8232, 0.7744], ["O", 0.6745, 0.5369, 0.3209], ["O", 0.5089, 0.3492, 0.2281], ["Si", 0.6991, 0.1199, 0.5928], ["O", 0.8034, 0.0751, 0.3622], ["Si", 0.663, 0.0073, 0.4935], ["O", 0.5702, 0.3839, 0.4878], ["O", 0.262, 0.1787, 0.2861], ["Tb", 0.6331, 0.142, 0.3902], ["O", 0.884, 0.8267, 0.6162], ["O", 0.1264, 0.0885, 0.6313], ["Si", 0.3948, 0.7928, 0.4268], ["Si", 0.1696, 0.268, 0.4926], ["Si", 0.7369, 0.7879, 0.8427], ["O", 0.7493, 0.105, 0.2594], ["O", 0.4528, 0.2589, 0.859], ["O", 0.8852, 0.8772, 0.8056], ["O", 0.1234, 0.2119, 0.3677], ["O", 0.0799, 0.9019, 0.4431], ["O", 0.5904, 0.0007, 0.5506], ["Tb", 0.6039, 0.68, 0.348], ["Si", 0.3982, 0.132, 0.7011], ["O", 0.0927, 0.232, 0.8045], ["O", 0.7541, 0.7827, 0.4195], ["Tb", 0.2993, 0.3379, 0.8562], ["O", 0.8867, 0.799, 0.5108], ["O", 0.2916, 0.5546, 0.5908], ["H", 0.3765, 0.498, 0.2695], ["H", 0.7755, 0.5717, 0.319], ["H", 0.4204, 0.2752, 0.2145], ["H", 0.6242, 0.3222, 0.2167], ["H", 0.2016, 0.0762, 0.9157], ["H", 0.5546, 0.3106, 0.8582], ["H", 0.1071, 0.3693, 0.9037], ["H", 0.8123, 0.4683, 0.8926]]}, "definitions": "The barrier for holes is the channel's valence edge less the insulator's, and that for electrons is the insulator's conduction edge less the channel's. By our own rule, the glass's valence edge passes over one filled level for every 20 anions, which in oxides usually puts it 0.2 to 0.7 eV under the highest, and with nitrogen can put it further. Its conduction edge passes over up to as many empty levels that are spread over fewer than ten atoms.", "run_times": ["r²SCAN and HSE06 on the channel in our DFT code, 2 runs (3 to 12 atoms): 22 to 28 s each on 16 vCPUs (AMD EPYC, Intel Xeon).", "melt, quench and vibrations of the glass with PET-MAD, 6 runs (112 atoms): 1,760 to 2,272 s each on 4 vCPUs (AMD EPYC, Intel Xeon).", "r²SCAN relaxation of the glass in our DFT code, 6 runs (112 atoms): 105 to 449 s each on 16 vCPUs (AMD EPYC, Intel Xeon).", "levels of the glass in our DFT code, once with HSE06 and twice with dielectric-dependent PBE0, 6 runs (112 atoms): 232 to 529 s each on 16 vCPUs (AMD EPYC, Intel Xeon).", "melt and quench of the film with PET-MAD, 16 runs (124 atoms): 1,040 to 4,933 s each on 4 vCPUs (AMD EPYC, Intel Xeon).", "relaxation of the sheet on the film with PET-MAD and D3, 16 runs (160 atoms): 317 to 821 s each on 4 vCPUs (AMD EPYC, Intel Xeon).", "r²SCAN+rVV10 relaxation of the stack in our DFT code, 16 runs (160 atoms): 62 to 259 s each on 16 vCPUs (AMD EPYC, Intel Xeon)."]}